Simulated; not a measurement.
{"material": "amorphous Ge₃₂As₇Se₆₁", "nominal_atomic_percent": {"As": 7.0, "Ge": 32.0, "Se": 61.0}, "how_its_cells_were_made": "A learned potential (a NEP) cooled 6 melts of about 100 atoms (starting temperature 1200 K) at 0.7 K/ps, under 0.3 GPa, and another, PET-MAD, annealed them. VASP, in r²SCAN+rVV10 without spin, then relaxed each glass's atoms and volume at 0 K. The melts were cooled under a load, which was chosen to bring six trial glasses near their measured densities. So fast a quench leaves more disorder than a real glass has, and the composition may really crystallise or unmix.", "cell": "Number 4 of 6. One cell's values scatter about the glass's.", "atoms_in_the_cell": {"As": 8, "Ge": 32, "Se": 61}, "structure": {"method": "A learned potential's quench, last relaxed in r²SCAN+rVV10 by our DFT code.", "cubic_cell_side_angstrom": 14.312, "positions_angstrom": {"As": [[0.11, 4.48, 2.55], [4.67, 6.35, 4.41], [8.37, 12.13, 7.24], [13.23, 10.03, 12.05], [1.69, 2.56, 2.31], [12.46, 3.0, 2.1], [13.36, 8.49, 5.09], [12.69, 8.09, 2.68]], "Ge": [[2.68, 5.41, 0.33], [3.49, 7.03, 11.76], [8.44, 0.48, 0.63], [9.77, 3.75, 10.58], [0.31, 12.45, 10.75], [11.35, 5.27, 4.75], [4.23, 7.14, 6.68], [6.53, 12.03, 14.12], [0.9, 12.38, 3.18], [3.98, 3.43, 7.31], [4.55, 11.18, 11.84], [7.12, 1.45, 6.8], [6.25, 2.47, 9.89], [2.35, 0.24, 5.54], [11.21, 10.14, 2.75], [12.43, 1.24, 11.27], [13.86, 10.88, 0.01], [2.99, 12.58, 8.97], [10.25, 10.77, 6.31], [14.17, 0.32, 0.39], [8.37, 1.43, 4.07], [7.15, 8.76, 5.84], [1.61, 8.76, 4.81], [3.04, 9.87, 0.38], [11.08, 6.7, 7.7], [13.4, 4.26, 9.66], [5.61, 4.58, 12.58], [0.82, 1.08, 8.33], [11.61, 6.87, 11.44], [10.44, 10.12, 9.73], [8.16, 11.9, 3.47], [7.5, 3.27, 1.16]], "Se": [[7.83, 4.17, 9.26], [13.67, 6.57, 10.22], [12.24, 0.05, 13.32], [9.41, 2.53, 14.26], [2.5, 10.08, 12.24], [10.94, 6.42, 2.73], [3.94, 7.42, 0.02], [6.18, 8.13, 3.76], [13.37, 0.75, 2.57], [2.48, 6.86, 3.62], [5.85, 6.39, 11.13], [9.4, 1.59, 6.2], [3.96, 13.57, 7.0], [3.92, 2.43, 9.44], [9.54, 8.57, 5.8], [6.08, 12.09, 2.11], [6.33, 0.39, 4.82], [3.64, 3.91, 1.89], [6.56, 11.06, 6.08], [9.5, 5.4, 6.17], [8.94, 9.95, 2.17], [2.37, 13.84, 10.87], [4.88, 11.22, 9.5], [13.11, 14.21, 9.44], [0.11, 14.3, 6.14], [4.76, 13.22, 13.04], [6.25, 1.23, 1.22], [2.52, 10.78, 3.99], [11.19, 11.26, 11.65], [6.5, 5.26, 0.38], [0.72, 9.1, 0.96], [6.29, 2.32, 12.22], [11.56, 11.71, 4.57], [13.35, 6.18, 5.81], [1.18, 12.63, 0.28], [11.91, 11.68, 1.05], [1.52, 1.92, 14.28], [3.0, 5.52, 7.84], [2.66, 2.64, 5.51], [12.13, 8.17, 13.31], [2.7, 8.92, 6.95], [8.29, 11.04, 9.39], [6.24, 3.7, 6.64], [11.96, 2.99, 4.46], [9.81, 7.79, 10.1], [1.0, 11.4, 8.64], [6.37, 10.0, 12.88], [0.19, 3.5, 7.78], [11.94, 10.44, 7.96], [0.33, 5.55, 0.42], [10.09, 1.42, 10.82], [11.21, 4.18, 8.7], [9.63, 14.27, 2.65], [6.36, 7.52, 7.68], [7.02, 0.43, 8.94], [8.14, 3.71, 3.39], [13.75, 3.12, 11.71], [8.64, 12.99, 13.49], [10.49, 5.05, 12.47], [3.16, 4.47, 12.46], [2.86, 13.93, 3.33]]}}, "density": {"method": "The volume that VASP's r²SCAN+rVV10 gave after the learned potential's quench.", "known_error": "It was about 4% under the measured density in 32 chalcogenide glasses and films.", "g_per_cm3": 4.38}, "thermal_conductivity": {"method": "Calculated by the harmonic theory of Allen and Feldman, in r²SCAN+rVV10 without spin, by our plane-wave PAW DFT code. That relaxed the cell's atoms again at its volume, to 0.003 eV/Å, and found its force constants by perturbation theory, at 300 eV and Γ. They were interpolated to 4×4×4 wavevectors, with the long-ranged forces of the Born charges. A mode's diffusivity sums its couplings to the others by the heat flux, and we gave that sum's delta function a Gaussian's standard deviation of 0.41 meV, which is four spacings of the lower half of the modes. The modes have Bose–Einstein statistics, and the structure is frozen at every temperature. Anharmonicity, the long free paths of sound waves, any electrons' heat and a film's interfaces are left out.", "known_error": "It usually reads low, and it failed its check on changes. For about 35 chalcogenide glasses and films at room temperature, it gave a median of about 0.75 of the measured value, and 0.6 to 1.15 for eight in ten. Most bulk selenides read about 0.7, as did Ge₂Sb₂Te₅, the best-measured film, while one laboratory's films and two Te-rich glasses mostly read high. It followed the changes among bulk Ge–Ga–Se glasses, but among like tellurides it did worse than assuming none. Other temperatures are unchecked, and many such glasses soften or crystallise below 600 K.", "at_300_k_w_per_m_k": 0.153, "along_x_y_and_z_at_300_k_w_per_m_k": [0.139, 0.155, 0.163], "by_temperature_w_per_m_k": {"100 K": 0.134, "150 K": 0.144, "200 K": 0.149, "250 K": 0.151, "300 K": 0.153, "400 K": 0.154, "500 K": 0.155, "600 K": 0.155}}, "dielectric_response": {"method": "Perturbation theory in r²SCAN+rVV10 by our DFT code, on one shifted k-point, with the ions' part from the harmonic modes at Γ. One soft mode can dominate that part in a cell.", "known_error": "These weren't checked against measurements, and defect levels in a quenched cell's gap can inflate them. In 99 chalcogenide cells the electronic constant was a median 6% above that of a method in VASP, and the static one 9%.", "electronic_dielectric_constant": 7.17, "static_dielectric_constant": 10.8, "mean_born_charges_e": {"As": 0.85, "Ge": 2.36, "Se": -1.35}}, "run_times": ["r²SCAN+rVV10 relaxation, perturbation theory with a field and Allen–Feldman sums in our DFT code (101 atoms): 1,211 s on 16 vCPUs (Intel Xeon)."]}